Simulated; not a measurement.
{"formula": "Zr5Ru4Cu", "space_group": "P4/mmm", "property": "Mössbauer parameters", "of": {"nucleus": "99Ru"}, "method": {"name": "r²SCAN", "program": "dft", "known_error": "In our tests its isomer shifts missed 11 measured ones by 0.06 mm/s on average, of a range of 1.9."}, "notes": ["The parameters are for atoms at rest. Velocities are for the γ ray of 89.4 keV. The coupling is eQVzz, for the excited level's tabulated quadrupole moment Q of +231 mb (Stone, IAEA, INDC(NDS)-0833, 2021). A site's number counts its element's sites in the structure's order.", "The isomer shift is against Ru metal, from the density at the nucleus by a straight line that is fitted to the measured shifts of 11 sites. Four of those are complex ions, which we calculated in salts of our own choice. We haven't compared this nucleus's calculated couplings with measured ones."], "caution": "Some of these results are doubtful; see the notes after them.", "structure": {"cell": {"a": 3.246, "c": 16.436}, "sites": [["Zr", "1a", 0, 0, 0], ["Zr", "2g", 0, 0, 0.1995], ["Zr", "2g", 0, 0, 0.3992], ["Ru", "2h", 0.5, 0.5, 0.0996], ["Ru", "2h", 0.5, 0.5, 0.2991], ["Cu", "1d", 0.5, 0.5, 0.5]], "relaxed_in": "r²SCAN", "starting_structure": "a calculated one from the Alexandria database"}, "values": {"sites": {"Ru1": {"isomer_shift_mm_per_s": -0.04, "quadrupole_coupling_mm_per_s": 0.03}, "Ru2": {"isomer_shift_mm_per_s": 0.0, "quadrupole_coupling_mm_per_s": 0.0, "Vzz_1e21_V_per_m2": -0.062, "asymmetry": 0, "Vzz_axis": "along c"}}, "mean_isomer_shift_mm_per_s": -0.02}, "ground_state": {"method": "r²SCAN", "program": "dft", "energy_above_hull_meV_per_atom": 16, "magnetic_order": "none"}, "notes_on_the_results": {"notes": ["At Ru1, a coarser mesh of k-points changes the quadrupole coupling by 0.01 mm/s.", "So its gradient, in 10²¹ V/m², isn't given as a value: Vzz = +0.33 along c and η = 0.", "By Löwdin's projections, Ru1's d orbitals hold 7.44 electrons, and dxy + dx²−y² − (dxz + dyz)/2 − dz² is −0.02, with z along the axis of Vzz; Ru2's d orbitals hold 7.42 electrons, and dxy + dx²−y² − (dxz + dyz)/2 − dz² is −0.01, with z along the axis of Vzz. These counts move charge from anions to cations, so they compare only between sites with like neighbours, and to about 0.03 electron. A positive imbalance makes Vzz more positive, but uneven p orbitals, which aren't counted, often outweigh it."]}, "run_times": {"this_property": ["r²SCAN single point with electric field gradients, 2 runs (10 atoms): 10 s (1,176 k-points) and 20 s (2,352 k-points) on 16 vCPUs (AMD EPYC).", "r²SCAN single point (10 atoms, 484 k-points): 24 s on 4 vCPUs (AMD EPYC).", "Together these used 9.6 vCPU-minutes."]}}